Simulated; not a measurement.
{"material": "amorphous Sm₀.₆Ta₀.₄O₁.₉ on InP", "family": "amorphous insulators on silicon, germanium and other cubic channels", "design": {"channel": "InP", "host": "Sm", "guest": "Ta", "share": 0.4, "nitrogen": 0}, "what": "band alignment of amorphous Sm₀.₆Ta₀.₄O₁.₉ and InP(001), as the mean of 10 stacks", "method": "A stack is periodic, with two abrupt interfaces on InP(001), and has no native oxide, interlayer, hydrogen or fixed charge. Both of the channel's faces end in In. The insulator has just enough extra anions to take the electrons of the faces' cut bonds. The insulator was melted and quenched between the faces by the learned potential PET-MAD, with every mass set to 25 u, under restraints that keep the channel whole, its back bonds free of anions, the anions apart and the film unpolarised. Then r²SCAN relaxed it for up to about eight steps at one k-point, with the channel's inner planes held, and lined up the two sides by the potentials at their atoms. The insulator's edges are medians over 6 cells of the glass alone, which PET-MAD quenched and r²SCAN relaxed. They are from PBE0 with 1/ε∞ of exact exchange, in one snapshot of PET-MAD's zero-point and 300 K vibrations. The channel's edges are HSE06's at r²SCAN's lattice, with the valence edge raised as spin–orbit coupling raises r²SCAN's. The code is our DFT code, but for the channel's lattice and spin–orbit shift and the glass's ε∞, which are VASP's. The optical permittivity is from r²SCAN in VASP.", "check_against_measurements": {"summary": "This method failed its check, against internal photoemission from one group on 12 channels and photoemission from seven groups on silicon. Between channels, a change in the insulator's conduction edge over the channel's valence edge was 0.68 eV off (root mean square), where 0.5 was allowed and predicting no change gives 0.70. A change of insulator was 0.69 eV off for electrons, against 0.64, and 0.87 for holes, against 0.92. Without silica, both were about twice as far off as predicting no change. Against internal photoemission, the conduction edges of insulators other than silica lay 0.5 eV too low on silicon, on average, and 0.5 eV too high on germanium. Barriers for holes were 0.7 eV too high on average, and Al₂O₃'s and HfO₂'s on silicon 0.9 to 2.3 eV too high. Nine of the alloy channels weren't compared, SiGe among them. The channel's gap, which the barrier for electrons subtracts, is unchecked, as are the density, the permittivity and the bonds.", "properties": {}}, "known_limit": "Where our DFT code holds a lanthanide's 4f shell in the core, it uses pslibrary's PAW files with an added f projector. That projector was set by agreement with VASP, so a repeat in VASP isn't wholly independent.", "caveats": ["The potential feels no long-range field, and it sets where the ions near the interface end up, and so the interface's dipole. Melting eight pairs again in r²SCAN moved their mean barriers by up to 0.7 eV, and the standard errors leave that out.", "A stack has a gap if r²SCAN gives it over 0.3 eV at its one k-point. The others are averaged in, and the mean is unsound if they are the majority.", "The learned potential treated Sm as Y. DFT has Sm with its 4f shell in the core, so the edges leave out any 4f levels.", "By our own rule, a cell is partly crystallised if its cations' strongest Bragg peak is over half a perfect crystal's. Glassy ones have 0.15 to 0.4 of it, and some lie between.", "The hybrid's gaps of these glasses can miss those of real films by about 2 eV either way. Silica's is 9.9 eV against a measured 8.9 (Afanas'ev and Stesmans, 2000)."], "percent_of_stacks_with_a_gap": 100.0, "channel_gap_ev": 1.329, "values": {"electron_barrier_ev": 2.298, "hole_barrier_ev": 2.203, "insulator_gap_ev": 5.83, "density_g_cm3": 7.444, "optical_permittivity": 3.961}, "standard_errors_of_sampling": {"electron_barrier_ev": 0.094, "hole_barrier_ev": 0.111, "insulator_gap_ev": 0.093, "density_g_cm3": 0.093, "optical_permittivity": 0.052}, "standard_deviation_between_stacks_ev": 0.264, "with_the_glass_edges_from": {"r2scan": {"electron_barrier_ev": 1.724, "hole_barrier_ev": 1.222}, "hse06": {"electron_barrier_ev": 2.115, "hole_barrier_ev": 1.882}, "dielectric_dependent_pbe0_at_rest": {"electron_barrier_ev": 2.487, "hole_barrier_ev": 2.278}}, "partly_crystallised_but_counted_with_the_rest": {"stacks": "0 of 10", "cells_of_the_glass": "0 of 6"}, "definitions": "The barrier for holes is the channel's valence edge less the insulator's, and that for electrons is the insulator's conduction edge less the channel's. By our own rule, the glass's valence edge passes over one filled level for every 20 anions, which in oxides usually puts it 0.2 to 0.7 eV under the highest, and with nitrogen can put it further. Its conduction edge passes over up to as many empty levels that are spread over fewer than ten atoms.", "run_times": ["r²SCAN and HSE06 on the channel's crystal in our DFT code (8 atoms): 28 s on 16 vCPUs (AMD EPYC).", "melt, quench and vibrations of the glass with PET-MAD, 6 runs (93 atoms): 1,386 to 1,501 s each on 4 vCPUs (AMD EPYC).", "r²SCAN relaxation of the glass in our DFT code, 6 runs (93 atoms): 155 to 933 s each on 16 vCPUs (AMD EPYC, Intel Xeon).", "levels of the glass in our DFT code, once with HSE06 and twice with dielectric-dependent PBE0, 6 runs (93 atoms): 198 to 243 s each on 16 vCPUs (AMD EPYC).", "melt and quench of the insulator on the channel with PET-MAD, 10 runs (233 atoms): 555 to 1,414 s each on 16 vCPUs (AMD EPYC, Intel Xeon).", "r²SCAN relaxation of the stack in our DFT code, 10 runs (233 atoms): 257 to 367 s each on 16 vCPUs (AMD EPYC)."]}